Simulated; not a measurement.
{"formula": "ScInSeS", "space_group": "R3m", "property": "refractive index and optical absorption", "method": {"name": "r²SCAN by independent particles, moved to HSE06's gap, without excitons, local fields, phonons or spin–orbit coupling", "program": "dft", "known_error": "In our tests on 54 crystals with direct gaps over 1.2 eV, it missed the refractive index measured below the gap by 3% on average, while Abbe numbers were about a quarter too high, and absorption near the edge was often only half the measured."}, "notes": ["Local fields would lower the index and the absorption most for light polarised perpendicular to its layers. In our tests on four layered semiconductors, that index less the one within the layers was 0.2 to 0.6 too high, so a large birefringence may be half the real one, and a small one many times too small or of the wrong sign.", "Coordinates of k are in the reciprocal axes of the conventional cell."], "values": {"refractive_index_at_long_wavelengths": 3.0, "electronic_permittivity": 8.99, "refractive_index_at_589_nm": 3.48, "refractive_index_at_589_nm_by_polarisation": {"across c": 3.45, "along c": 3.56}, "birefringence_at_long_wavelengths": 0.105, "birefringence_at_589_nm": 0.111, "abbe_number": null, "onset_of_direct_absorption_at_1_per_μm_eV": 2.55, "onset_above_band_gap_eV": 1.64, "onset_of_direct_absorption_at_10_per_μm_eV": 2.6, "direct_absorption_at_589_nm_per_μm": 0, "efficiency_of_an_ideal_solar_cell_0.5_μm_thick_by_direct_absorption_percent": 3.4}, "structure": {"cell": {"a": 3.826, "c": 23.151}, "sites": [["Sc", "3a", 0, 0, 0], ["In", "3a", 0, 0, 0.1696], ["Se", "3a", 0, 0, 0.5954], ["S", "3a", 0, 0, 0.3896]], "relaxed_in": "r²SCAN", "starting_structure": "a calculated one from the Alexandria database"}, "ground_state": {"method": "r²SCAN", "program": "dft", "energy_above_hull_meV_per_atom": 78, "magnetic_order": "none"}, "notes_on_the_results": {"notes": ["Every transition is moved up by 0.66 eV, which makes the least direct gap 2.27 eV, as in HSE06. The band gap in HSE06 is 0.91 eV, and without phonons nothing is absorbed between the two.", "The transition across r²SCAN's least direct gap, at the zone-boundary point k = (0, 0, 1.5), is weak: its Kane energy 2|p|²/m is 0.14 eV, as a mean over polarisations (0.22 across c and 0.00 along c). That is summed over the 2 transitions within about 0.03 eV of the lowest. The first transition at that point whose mean Kane energy is 1 eV or more lies 1.02 eV higher.", "Up to 9 eV, the mean ε₂, smoothed by 0.1 eV, has peaks of 13 at 3.2 eV, 13 at 3.9 eV, 13 at 4.4 eV and 13 at 5.4 eV.", "The mean index rises by 0.9313 from 656 to 486 nm, for an Abbe number of 2.7, which doesn't count, since the crystal absorbs at or near those wavelengths.", "Sunlight (AM1.5G) offers 52.1 mA/cm² above the band gap of 0.91 eV, of which a film 500 nm thick on a mirror, with no reflection at its front, absorbs 6.4 by direct transitions. With only the radiative loss of a perfect absorber with that gap, a film's efficiency would be 3.4%. With so indirect a gap a real film also absorbs with a phonon's help, as silicon does, and could be far more efficient.", "The onsets share the error of HSE06's gap. In our tests on 27 semiconductors to which it gave under 1 eV, HSE06 missed the measured gap by 0.2 eV on average.", "The remaining notes are on the crystal's structure and ground state.", "At its size, the gap in r²SCAN is typically 20 to 40% too narrow, by our tests, and can be under half the real one."]}, "run_times": {"this_property": ["HSE06 single point with band energies (4 atoms, 196 k-points, bands at 2 k-points): 22 s on 16 vCPUs (AMD EPYC).", "r²SCAN single point with independent-particle optics, 2 runs (4 atoms, 432 k-points): 11 s (1 k-point for the optics, 13 empty bands) and 3.4 min (24 empty bands, k·p interpolation between the k-points) on 4 vCPUs (AMD EPYC).", "Together these used 20 vCPU-minutes."]}}